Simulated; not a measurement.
{"formula": "Sn2S3", "space_group": "Pnma", "property": "relaxed structure and ground state", "method": {"name": "PBE", "program": "dft", "in_general": "The crystal is relaxed with density functional theory in a plane-wave PAW code, using PBE, a GGA functional, with spin. DFT starts from a learned potential's guess (PET-MAD or PET-OMat) where that lies near the starting structure, and from the starting structure too where the guess goes far. A few collinear magnetic orders are tried wherever a moment survives, and the relaxation keeps the starting symmetry unless such an order lowers it. All this is at 0 K, for perfectly ordered crystals, without zero-point energy, spin–orbit coupling, a Hubbard U or long-range dispersion forces."}, "values": {"volume_Å3_per_atom": 25.56, "density_g_per_cm3": 4.33, "formation_energy_eV_per_atom": -0.41, "band_gap_eV": 0.79, "least_direct_gap_eV": 0.9, "magnetic_order": "none"}, "structure": {"cell": {"a": 9.305, "b": 3.801, "c": 14.456}, "sites": [["Sn", "4c", 0.0342, 0.25, 0.1635], ["Sn", "4c", 0.1593, 0.25, 0.5496], ["S", "4c", 0.0179, 0.25, 0.3951], ["S", "4c", 0.1692, 0.25, 0.9954], ["S", "4c", 0.2785, 0.25, 0.7076]], "relaxed_in": "PBE", "starting_structure": "a measured one from the Crystallography Open Database", "before_relaxation": {"space_group": "Pnma", "cell": {"a": 8.878, "b": 3.751, "c": 14.02}, "sites": [["Sn", "4c", 0.0149, 0.25, 0.1694], ["Sn", "4c", 0.1649, 0.25, 0.552], ["S", "4c", 0.0195, 0.25, 0.3936], ["S", "4c", 0.1612, 0.25, 0.9952], ["S", "4c", 0.2863, 0.25, 0.7125]]}}, "measured": ["Measured at an unlisted temperature: a = 8.878 Å, b = 3.751 Å and c = 14.020 Å (Kniep et al., Acta Crystallographica B, 1982; COD 9011236). The relaxed volume is 9.5% larger. In the measured cell, the relaxed fractional coordinates put every atom within 0.19 Å of its measured place."], "notes_on_the_results": {"notes": ["Relaxed Sn₂S₃: space group Pnma, 20 atoms in the primitive cell, 25.56 Å³ per atom, 4.33 g/cm³", "Neighbours: Sn1 has 3 S (2 at 2.66 and 1 at 2.74 Å) [SnS₃ trigonal pyramid]. Sn2 has 6 S at 2.54 to 2.64 Å [SnS₆ octahedron, angles 87 to 94°]. S1 has 3 Sn (1 at 2.59 and 2 at 2.64 Å). S2 has 3 Sn (2 at 2.60 and 1 at 2.74 Å). S3 has 3 Sn (1 at 2.54 and 2 at 2.66 Å). The shortest Sn–Sn distance is 3.80 Å.", "The strongest bonds, judged by their lengths, form chains, and the shortest contact between those is Sn–S at 3.35 Å.", "Formation energy: −0.410 eV per atom, from grey Sn (space group Fd-3m) and orthorhombic S₈ (space group Fddd).", "Magnetism: no moments survive from a start with parallel spins.", "Band gap (PBE): 0.79 eV, indirect, from a point near k = (0.13, 0, 0) to the zone-boundary point k = (0.5, 0, 0.5). The least direct gap is 0.90 eV, at a point near k = (0.13, 0, 0.33). Here k is in the reciprocal axes of the conventional cell."]}, "run_times": {"this_calculation": ["PBE single point (20 atoms, 20 k-points, spin-polarised): 33 s on 4 vCPUs (Intel Xeon).", "PBE relaxation, 2 runs (20 atoms): 9 s (72 k-points, 2 steps) and 10 s (42 k-points, 9 steps) on 16 vCPUs.", "PBE single point with band energies, 2 runs (20 atoms, 48 k-points): 7 s (bands at 38 k-points) and 15 s (bands at 86 k-points) on 16 vCPUs.", "PBE single point with band energies (20 atoms, 48 k-points, bands at 13 k-points): 15 s on 4 vCPUs (Intel Xeon).", "Together these used 14 vCPU-minutes."]}}